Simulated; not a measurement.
{"material": "amorphous SiO₂/largely crystalline HfO₂ with an oxide layer of 75% Te and 25% Ga", "family": "dipole layers between amorphous silica and largely crystalline hafnia", "design": {"dopant": "Ga", "codopant": "Te", "share": 75}, "added_cations_1e14_per_cm2": {"Ga": 1.81, "Te": 5.44}, "method": "Learned potentials made this structure. NEP89 quenched the two films, and PET-MAD relaxed them, and then, with every mass set to 25 u, melted the middle of the stack at 5000 K, held it at 3200 K for 4.5 ps, cooled it to 1400 K in 9 ps and then to 100 K, and relaxed it. r²SCAN at 500 eV (PAW, Γ point, dipole correction) then relaxed it for up to 12 steps, towards 0.12 eV/Å. Atoms tagged 0 stayed where the potentials put them, and those tagged 2 moved as one body. The undoped stacks' and crystalline oxides' values were calculated beforehand in the DFT code, with the same PAW files. A threshold shift is the vacuum step of a blank, which is the same stack with a layer of HfO₂, less this stack's.", "check_against_measurements": "This method missed its check: for six elements, differences between mean shifts were 0.32 V off, where 0.25 was allowed and predicting no change gives 0.44. That supports a large change's direction, and not its size. The other quantities are unchecked. No measured shift was compared for Ga. No measured shift was compared for Te.", "limits": "There is no silicon channel, gate metal or fixed charge, and the layer was put at the interface by hand. The potentials have no explicit long-range electrostatics. PET-MAD's energies favour large dipoles more than r²SCAN's do, so it probably exaggerates differences between layers. The slab's free faces can set its gap. The melt's height is fixed by an assumed volume for each oxide, which the added thickness mostly repeats.", "note": "This is one small glass. Its step scatters from glass to glass by 0.6 to 1.2 V, depending on the layer, so only the mean of many is a prediction. A state's shares are as the DFT code divides it among the atoms, and another division would give other shares.", "zero_of_the_shifts": "The blank only adds HfO₂ to HfO₂, which should shift nothing, yet its vacuum step lies 0.26 ± 0.05 V from that of the stack with no layer, for an unknown cause. So the zero of these shifts is unsure by about that much, and those from the blank were mostly more negative than the measured ones.", "threshold_shift_of_all_cells_V": {"mean": -0.64, "standard_error": 0.068, "cells": 127, "mean_from_the_stack_with_no_layer": -0.374}, "r2SCAN": {"vacuum_step_hafnia_less_silica_eV": -1.178, "slab_gap_eV": 3.16, "highest_filled_state_shares": {"Si": 0.0, "O": 0.84, "Hf": 0.04, "Te": 0.12, "Ga": 0.0}, "lowest_empty_state_shares": {"Si": 0.0, "O": 0.46, "Hf": 0.01, "Te": 0.52, "Ga": 0.01}, "threshold_shift_V": -0.797, "largest_force_left_eV_per_angstrom": 0.073, "dopants": {"Ga": {"effective_coordination_number": 3.9, "oxygen_bond_angstrom": 1.834, "share_of_its_oxygens_on_Si": 0.25, "share_of_its_oxygens_on_Hf": 0.5}, "Te": {"effective_coordination_number": 3.26, "oxygen_bond_angstrom": 1.927, "share_of_its_oxygens_on_Si": 0.32, "share_of_its_oxygens_on_Hf": 0.53}}, "Si_O_Si_bridges": 42, "oxygens_on_one_Si": 12, "O_O_bonds": 0}, "structure_from_the_learned_potentials": {"cell_angstrom": [10.5, 10.5, 30.0], "elements": "Si Si O O O Si O Si Si O O Si O O Si O O O O O O Si O O Si Si Si Si O O O Si O O O O Si O Si O O O O O Si O O O Si O O Si O Si O O Si O O O Si O Si O O O O O Si O Si O O O O Hf O Hf O Hf O O Hf O Hf Hf O O Hf O O O Hf O Hf O Hf O O O Hf O Hf O Hf Hf O Hf O O O O O O O O O O O O Hf O O O O Hf Hf O O Hf O O O Hf Hf Hf O Hf O O Hf O O O O Te O O O Te O Te O O Ga Ga Te O Te O O O O O O Te O", "tags": "01101100010001111011011010111101100111011111110010010011101000001100010021211111222212222112121221111122111221211121212122121212122221222111221111111111111111111111111", "positions_angstrom": [[5.265, 9.789, 6.399], [7.551, 5.789, 9.474], [1.334, 5.695, 13.767], [4.364, 3.748, 6.804], [8.704, 5.408, 10.553], [2.051, 5.59, 12.328], [2.082, 4.79, 7.454], [4.171, 7.804, 8.412], [0.012, 1.104, 7.126], [2.992, 9.612, 12.117], [4.382, 6.175, 8.132], [0.307, 8.926, 6.134], [2.952, 1.602, 7.609], [7.784, 3.554, 12.843], [9.365, 8.401, 11.558], [7.535, 1.162, 18.387], [9.583, 2.318, 16.664], [5.263, 8.869, 7.776], [9.91, 3.317, 11.286], [10.261, 9.601, 12.171], [6.665, 4.502, 8.924], [3.676, 8.264, 11.519], [1.796, 2.934, 9.34], [0.81, 10.486, 6.238], [10.341, 0.571, 12.807], [8.231, 9.89, 6.371], [1.787, 4.215, 16.044], [6.593, 7.626, 11.795], [2.918, 6.942, 12.035], [1.27, 1.153, 12.295], [0.596, 0.721, 8.624], [4.1, 5.416, 17.466], [8.95, 1.238, 12.297], [3.448, 6.298, 5.763], [4.139, 8.991, 5.473], [0.988, 5.407, 11.105], [2.718, 0.667, 11.757], [7.464, 2.473, 10.442], [2.056, 1.378, 8.942], [0.487, 5.084, 16.319], [9.491, 8.226, 9.94], [5.151, 3.608, 13.729], [6.581, 6.744, 10.413], [6.689, 6.739, 13.204], [10.171, 4.708, 10.509], [3.813, 1.738, 12.324], [1.498, 8.148, 5.343], [10.365, 4.466, 8.931], [8.502, 2.647, 11.681], [6.758, 9.815, 5.712], [2.825, 8.132, 7.554], [6.158, 3.23, 9.817], [8.307, 6.558, 8.224], [2.994, 7.885, 5.946], [3.791, 8.164, 9.914], [2.808, 0.643, 10.134], [4.286, 3.303, 12.35], [8.932, 0.849, 6.763], [10.281, 0.753, 14.436], [9.318, 9.075, 5.445], [3.603, 5.219, 7.024], [0.397, 2.699, 7.015], [4.455, 2.186, 7.41], [5.073, 0.924, 6.573], [5.212, 3.638, 11.064], [9.815, 7.141, 12.428], [5.297, 2.321, 8.809], [10.45, 8.149, 7.553], [1.056, 3.74, 8.124], [5.21, 8.398, 11.98], [9.045, 8.014, 8.382], [8.076, 9.159, 7.804], [2.043, 5.554, 24.597], [3.118, 9.96, 15.944], [9.038, 5.554, 24.594], [9.404, 6.021, 17.002], [4.432, 7.836, 14.598], [3.99, 5.719, 20.598], [0.249, 9.502, 19.172], [7.331, 0.304, 20.51], [9.032, 2.745, 24.653], [2.037, 0.304, 24.603], [0.29, 1.596, 24.231], [0.293, 0.342, 22.648], [9.19, 2.624, 18.738], [9.045, 9.433, 23.134], [9.043, 0.305, 24.605], [0.289, 3.068, 22.845], [3.79, 6.844, 24.229], [5.802, 1.638, 20.368], [8.954, 6.83, 20.682], [5.54, 7.994, 24.656], [7.395, 5.427, 20.264], [5.536, 0.303, 24.59], [9.055, 8.263, 19.261], [7.298, 0.337, 22.647], [2.041, 4.181, 23.126], [9.01, 4.353, 21.069], [1.294, 7.199, 20.637], [3.822, 2.333, 19.13], [5.783, 2.663, 18.515], [5.427, 9.693, 20.978], [9.036, 4.179, 23.128], [7.276, 5.59, 22.647], [0.091, 5.589, 20.522], [3.903, 0.747, 20.542], [4.605, 6.97, 17.573], [5.533, 4.184, 23.13], [2.043, 2.746, 24.654], [1.417, 8.394, 14.463], [2.041, 7.996, 24.655], [5.336, 1.594, 16.858], [2.152, 9.714, 20.838], [3.953, 10.047, 18.817], [7.295, 8.314, 22.844], [9.319, 7.046, 15.374], [5.536, 5.552, 24.608], [9.093, 9.626, 21.012], [3.778, 0.335, 22.642], [2.039, 4.516, 20.951], [5.541, 9.425, 23.126], [5.533, 2.744, 24.654], [8.758, 9.17, 17.275], [3.792, 8.31, 22.836], [7.22, 9.12, 19.376], [3.785, 1.594, 24.223], [1.974, 3.155, 19.304], [3.788, 3.058, 22.829], [5.512, 4.417, 20.913], [7.29, 6.843, 24.231], [0.293, 8.314, 22.834], [0.295, 5.591, 22.642], [7.283, 3.064, 22.835], [0.318, 0.518, 20.55], [0.293, 6.848, 24.225], [2.042, 9.432, 23.128], [3.795, 5.587, 22.645], [5.363, 8.364, 19.12], [2.056, 1.72, 20.832], [3.671, 7.676, 20.098], [7.286, 1.598, 24.225], [9.046, 7.994, 24.657], [3.158, 5.106, 18.801], [1.978, 3.081, 17.216], [5.869, 9.378, 17.177], [2.81, 8.088, 15.664], [7.522, 3.795, 18.926], [0.535, 1.683, 18.876], [9.027, 1.599, 20.48], [1.948, 8.391, 19.368], [5.279, 4.352, 17.558], [7.493, 10.312, 16.588], [3.143, 5.156, 16.122], [7.931, 6.46, 18.39], [4.38, 0.107, 17.087], [0.094, 7.036, 14.056], [6.884, 3.209, 14.5], [0.044, 4.229, 18.98], [6.344, 7.369, 14.977], [5.841, 6.753, 20.223], [1.369, 3.06, 14.879], [7.779, 8.704, 11.78], [3.036, 4.302, 12.353], [7.364, 4.726, 15.386], [10.479, 7.011, 18.339], [0.7, 1.58, 15.972], [7.053, 9.102, 14.835]]}, "structure_after_r2SCAN": {"cell_angstrom": [10.5, 10.5, 30.0], "elements": "Si Si O O O Si O Si Si O O Si O O Si O O O O O O Si O O Si Si Si Si O O O Si O O O O Si O Si O O O O O Si O O O Si O O Si O Si O O Si O O O Si O Si O O O O O Si O Si O O O O Hf O Hf O Hf O O Hf O Hf Hf O O Hf O O O Hf O Hf O Hf O O O Hf O Hf O Hf Hf O Hf O O O O O O O O O O O O Hf O O O O Hf Hf O O Hf O O O Hf Hf Hf O Hf O O Hf O O O O Te O O O Te O Te O O Ga Ga Te O Te O O O O O O Te O", "tags": "01101100010001111011011010111101100111011111110010010011101000001100010021211111222212222112121221111122111221211121212122121212122221222111221111111111111111111111111", "positions_angstrom": [[5.265, 9.789, 6.399], [7.555, 5.776, 9.441], [1.389, 5.557, 13.754], [4.364, 3.748, 6.804], [8.672, 5.345, 10.533], [2.09, 5.504, 12.3], [2.082, 4.79, 7.454], [4.171, 7.804, 8.412], [0.012, 1.104, 7.126], [3.038, 9.564, 12.122], [4.382, 6.175, 8.132], [0.307, 8.926, 6.134], [2.952, 1.602, 7.609], [7.83, 3.022, 12.916], [9.345, 8.166, 11.558], [7.418, 0.17, 18.305], [9.381, 1.581, 16.63], [5.263, 8.869, 7.776], [9.882, 3.264, 11.301], [10.366, 9.284, 12.1], [6.665, 4.502, 8.924], [3.681, 8.205, 11.518], [1.798, 2.932, 9.339], [0.81, 10.486, 6.238], [10.306, 0.292, 12.619], [8.231, 9.89, 6.371], [1.613, 3.359, 15.933], [6.558, 7.469, 11.759], [2.858, 6.902, 11.978], [1.235, 0.967, 12.262], [0.596, 0.721, 8.624], [3.996, 4.417, 17.23], [9.041, 0.923, 11.829], [3.448, 6.298, 5.763], [4.139, 8.991, 5.473], [1.005, 5.282, 11.112], [2.72, 0.601, 11.745], [7.499, 2.423, 10.336], [2.056, 1.378, 8.942], [0.33, 4.261, 16.16], [9.466, 8.12, 9.94], [5.259, 3.417, 13.756], [6.552, 6.749, 10.297], [6.539, 6.324, 12.961], [10.146, 4.65, 10.518], [3.788, 1.692, 12.331], [1.498, 8.148, 5.343], [10.365, 4.466, 8.931], [8.545, 2.416, 11.566], [6.758, 9.815, 5.712], [2.825, 8.132, 7.554], [6.188, 3.212, 9.796], [8.307, 6.558, 8.224], [2.994, 7.885, 5.946], [3.802, 8.164, 9.912], [2.816, 0.632, 10.124], [4.351, 3.224, 12.368], [8.932, 0.849, 6.763], [9.915, 0.402, 14.195], [9.318, 9.075, 5.445], [3.603, 5.219, 7.024], [0.397, 2.699, 7.015], [4.455, 2.186, 7.41], [5.073, 0.924, 6.573], [5.295, 3.555, 11.1], [9.705, 6.855, 12.394], [5.297, 2.321, 8.809], [10.45, 8.149, 7.553], [1.056, 3.74, 8.124], [5.209, 8.283, 12.008], [9.045, 8.014, 8.382], [8.076, 9.159, 7.804], [1.907, 4.391, 24.355], [2.978, 9.194, 15.882], [8.903, 4.391, 24.352], [9.104, 5.019, 16.701], [4.23, 7.246, 14.411], [3.825, 4.663, 20.384], [0.164, 8.351, 18.973], [7.185, -0.776, 20.317], [8.896, 1.582, 24.411], [1.902, -0.86, 24.361], [0.154, 0.432, 23.989], [0.158, -0.821, 22.406], [9.065, 1.737, 18.839], [8.91, 8.27, 22.892], [8.908, -0.858, 24.363], [0.153, 1.905, 22.603], [3.655, 5.681, 23.987], [5.646, 0.562, 20.195], [8.796, 5.737, 20.527], [5.404, 6.831, 24.414], [7.234, 4.414, 20.057], [5.4, -0.86, 24.348], [8.906, 7.198, 19.061], [7.163, -0.826, 22.405], [1.906, 3.018, 22.884], [8.888, 3.174, 20.723], [1.324, 6.029, 20.465], [3.679, 1.205, 18.867], [5.64, 1.696, 18.389], [5.294, 8.598, 20.767], [8.9, 3.016, 22.886], [7.141, 4.427, 22.405], [-0.043, 4.569, 20.244], [3.781, -0.37, 20.331], [4.518, 5.962, 17.333], [5.398, 3.02, 22.888], [1.907, 1.583, 24.412], [1.113, 8.056, 14.54], [1.905, 6.833, 24.413], [5.346, 0.612, 16.722], [2.031, 8.576, 20.606], [3.841, 8.947, 18.617], [7.159, 7.151, 22.602], [9.183, 6.333, 15.311], [5.4, 4.389, 24.366], [8.968, 8.504, 20.779], [3.643, -0.828, 22.4], [1.95, 3.385, 20.732], [5.406, 8.262, 22.884], [5.398, 1.581, 24.412], [8.66, 8.318, 17.176], [3.656, 7.147, 22.594], [7.081, 8.056, 19.201], [3.65, 0.431, 23.981], [1.855, 2.051, 19.128], [3.652, 1.895, 22.587], [5.348, 3.308, 20.603], [7.154, 5.68, 23.989], [0.158, 7.151, 22.592], [0.159, 4.428, 22.4], [7.148, 1.901, 22.593], [0.193, -0.61, 20.318], [0.158, 5.684, 23.983], [1.907, 8.269, 22.886], [3.659, 4.424, 22.403], [5.271, 7.273, 18.866], [1.932, 0.583, 20.622], [3.584, 6.623, 19.845], [7.15, 0.434, 23.983], [8.91, 6.831, 24.415], [3.08, 4.069, 18.573], [1.788, 2.147, 17.038], [5.816, 8.45, 16.993], [2.581, 7.393, 15.48], [7.349, 2.837, 18.686], [0.348, 0.623, 18.704], [8.904, 0.483, 20.403], [1.851, 7.249, 19.151], [5.147, 3.311, 17.24], [7.425, 9.516, 16.527], [2.991, 4.233, 15.928], [7.707, 5.534, 18.192], [4.32, -0.823, 16.98], [-0.083, 6.668, 14.03], [6.859, 2.644, 14.493], [0.042, 3.159, 18.815], [6.112, 6.768, 14.774], [5.689, 5.698, 20.068], [1.175, 2.292, 14.736], [7.779, 8.507, 11.851], [3.165, 4.291, 12.369], [7.579, 4.009, 15.468], [10.248, 5.785, 18.315], [0.422, 0.838, 15.822], [6.899, 8.432, 14.662]]}, "run_times": ["melt and quench of 2 cells with the learned potential PET-MAD, 64 runs (167 atoms): 2,304 to 5,700 s each on 4 vCPUs (AMD EPYC, Intel Xeon).", "r²SCAN relaxation, 128 runs (167 atoms): 124 to 1,288 s each on 16 vCPUs (AMD EPYC, Intel Xeon).", "HSE06 single point, 3 runs (167 atoms): 437 to 602 s each on 16 vCPUs (AMD EPYC)."]}